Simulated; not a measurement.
{"series": "on several surfaces: N₂H₄ dissociates at a bond to H", "what_changes": "the surface", "about": "These values are gathered from the members' own records, and the series may have further members that aren't given here. A pair of members is compared in the methods that have both. The methods disagree on it if two put it in opposite orders, each by more than any stated margin, and it's otherwise too close to tell if one is within that margin. Signs are counted likewise. A percentage is null where the mean size is within the margin. Agreement between methods doesn't show that they're right.", "quantities": [{"quantity": "the barrier from the lowest earlier minimum on the surface to the saddle, in eV"}, {"quantity": "the largest rise on the whole way from the reactants to the products, any desorption included, in eV"}, {"quantity": "the saddle's energy from the gas, in eV"}, {"quantity": "the adsorption energy, in eV", "methods_and_checks": [{"for": ["bare Si(100), with buckled dimers (p(2×2))", "bare amorphous InGaZnO₄", "bare anatase TiO₂(101)", "bare monoclinic HfO₂(-111)", "bare monoclinic ZrO₂(-111)", "bare β-Si₃N₄(0001)"], "about": "Plane-wave PAW DFT on slabs in VASP 6.6.1, with no zero-point terms. A learned potential proposed the structures, r²SCAN+rVV10 converged them, and any other method is a single point on those. This sort of step missed our check against measurements. Against 2 measured activation energies of water's and methanol's sticking on Si(001), with zero-point terms added, r²SCAN+rVV10 was off by 0.45 eV on average (123% of their mean size), and too low in each. On the same structures the error was 0.27 eV (74%) in HSE06-D3(BJ), 0.33 eV (92%) in rev-vdW-DF2, 0.15 eV (40%) in RPBE. An apparent activation energy of sticking is only a rough measure of the saddle's energy from the gas. No precursor was checked. These checks, and any counts of repeated searches, are from calculations in our DFT code, another code. On our DFT code's structures for 81 cases, VASP's barriers and energies differed from that code's by a mean 0.016 eV in r²SCAN+rVV10 (1.4% of their mean size), by 0.009 eV or less in HSE06-D3(BJ) and RPBE (under 1%), and by 0.031 eV in rev-vdW-DF2 (3%). In the 38 quickest of 64 cases that were repeated whole, r²SCAN+rVV10's values differed by a median 0.013 eV (1%). But three of those searches ended with another path or site, and had values up to fourfold, or 1.5 eV, apart. RPBE has no dispersion term, so can put a state that dispersion binds, as it does a large adsorbed molecule, far too high. The methods' agreement is therefore also counted without it."}, {"for": ["bare α-quartz SiO₂(0001), closed by siloxane bridges"], "about": "Plane-wave PAW DFT on slabs in VASP 6.6.1, with no zero-point terms. A learned potential proposed the structures, r²SCAN+rVV10 converged them, and any other method is a single point on those. This sort of step missed our check against measurements. Against 2 measured activation energies of water's and methanol's sticking on Si(001), with zero-point terms added, r²SCAN+rVV10 was off by 0.45 eV on average (123% of their mean size), and too low in each. On the same structures the error was 0.27 eV (74%) in HSE06-D3(BJ), 0.33 eV (92%) in rev-vdW-DF2, 0.15 eV (40%) in RPBE. An apparent activation energy of sticking is only a rough measure of the saddle's energy from the gas. No precursor was checked. These checks, and any counts of repeated searches, are from calculations in our DFT code, another code. On our DFT code's structures for 81 cases, VASP's barriers and energies differed from that code's by a mean 0.016 eV in r²SCAN+rVV10 (1.4% of their mean size), by 0.009 eV or less in HSE06-D3(BJ) and RPBE (under 1%), and by 0.031 eV in rev-vdW-DF2 (3%). In the 38 quickest of 64 cases that were repeated whole, r²SCAN+rVV10's values differed by a median 0.013 eV (1%). But three of those searches ended with another path or site, and had values up to fourfold, or 1.5 eV, apart. RPBE has no dispersion term, so can put a state that dispersion binds, as it does a large adsorbed molecule, far too high. The methods' agreement is therefore also counted without it. A value “on a cluster” is a hybrid's on the slab, corrected to the named method on a cluster that is cut from it, and so isn't independent of that hybrid's."}], "members": [{"member": "bare Si(100), with buckled dimers (p(2×2))", "r²SCAN+rVV10": -1.88, "HSE06-D3(BJ)": -1.84, "rev-vdW-DF2": -1.69, "RPBE": -1.09}, {"member": "bare amorphous InGaZnO₄", "note": "Its own record lists a doubt. It lies at whichever site of one amorphous patch its own search chose, so a difference from another member can be that of their sites.", "r²SCAN+rVV10": -2.18, "HSE06-D3(BJ)": -2.07, "rev-vdW-DF2": -1.94, "RPBE": -1.26}, {"member": "bare anatase TiO₂(101)", "note": "Its own record lists a doubt.", "r²SCAN+rVV10": -1.47, "HSE06-D3(BJ)": -1.43, "rev-vdW-DF2": -1.31, "RPBE": -0.64}, {"member": "bare monoclinic HfO₂(-111)", "note": "Its own record lists a doubt.", "r²SCAN+rVV10": -2.12, "HSE06-D3(BJ)": -1.98, "rev-vdW-DF2": -1.94, "RPBE": -0.95}, {"member": "bare monoclinic ZrO₂(-111)", "note": "Its own record lists a doubt.", "r²SCAN+rVV10": -1.95, "HSE06-D3(BJ)": -1.87, "rev-vdW-DF2": -1.81, "RPBE": -0.84}, {"member": "bare α-quartz SiO₂(0001), closed by siloxane bridges", "note": "Its own record lists a doubt.", "r²SCAN+rVV10": -0.4, "CCSD(T) on a cluster": -0.33, "HSE06-D3(BJ)": -0.33, "rev-vdW-DF2": -0.37, "RPBE": 0.27, "ωB97M-V on a cluster": -0.36}, {"member": "bare β-Si₃N₄(0001)", "r²SCAN+rVV10": -3.1, "HSE06-D3(BJ)": -3.1, "rev-vdW-DF2": -2.88, "RPBE": -2.18}], "agreement": {"margin": 0.03, "all methods but RPBE and CCSD(T) on a cluster and ωB97M-V on a cluster": {"on_each_member's_sign": {"agree": 7, "disagree": 0}, "on_each_pair's_order": {"agree": 19, "disagree": 0, "too_close_to_tell": 2}}, "all methods": {"on_each_member's_sign": {"agree": 6, "disagree": 1}, "on_each_pair's_order": {"agree": 18, "disagree": 2, "too_close_to_tell": 1}}, "HSE06-D3(BJ) against r²SCAN+rVV10": {"on_each_member's_sign": {"agree": 7, "disagree": 0}, "on_each_pair's_order": {"agree": 20, "disagree": 0, "too_close_to_tell": 1}, "mean_difference": 0.0686, "mean_absolute_difference_as_percent_of_the_mean_size": 3.7, "mean_absolute_difference_in_changes_between_members_as_percent_of_their_mean_size": 6.1}, "rev-vdW-DF2 against r²SCAN+rVV10": {"on_each_member's_sign": {"agree": 7, "disagree": 0}, "on_each_pair's_order": {"agree": 20, "disagree": 0, "too_close_to_tell": 1}, "mean_difference": 0.166, "mean_absolute_difference_as_percent_of_the_mean_size": 8.9, "mean_absolute_difference_in_changes_between_members_as_percent_of_their_mean_size": 8.4}, "RPBE against r²SCAN+rVV10": {"on_each_member's_sign": {"agree": 6, "disagree": 1}, "on_each_pair's_order": {"agree": 19, "disagree": 2}, "mean_difference": 0.916, "mean_absolute_difference_as_percent_of_the_mean_size": 48.9, "mean_absolute_difference_in_changes_between_members_as_percent_of_their_mean_size": 22.8}}}, {"quantity": "the reaction energy, in eV", "methods_and_checks": [{"for": ["bare Si(100), with buckled dimers (p(2×2))", "bare amorphous InGaZnO₄", "bare anatase TiO₂(101)", "bare monoclinic HfO₂(-111)", "bare monoclinic ZrO₂(-111)", "bare β-Si₃N₄(0001)"], "about": "Plane-wave PAW DFT on slabs in VASP 6.6.1, with no zero-point terms. A learned potential proposed the structures, r²SCAN+rVV10 converged them, and any other method is a single point on those. This sort of step missed our check against measurements. Against 2 measured activation energies of water's and methanol's sticking on Si(001), with zero-point terms added, r²SCAN+rVV10 was off by 0.45 eV on average (123% of their mean size), and too low in each. On the same structures the error was 0.27 eV (74%) in HSE06-D3(BJ), 0.33 eV (92%) in rev-vdW-DF2, 0.15 eV (40%) in RPBE. An apparent activation energy of sticking is only a rough measure of the saddle's energy from the gas. No precursor was checked. These checks, and any counts of repeated searches, are from calculations in our DFT code, another code. On our DFT code's structures for 81 cases, VASP's barriers and energies differed from that code's by a mean 0.016 eV in r²SCAN+rVV10 (1.4% of their mean size), by 0.009 eV or less in HSE06-D3(BJ) and RPBE (under 1%), and by 0.031 eV in rev-vdW-DF2 (3%). In the 38 quickest of 64 cases that were repeated whole, r²SCAN+rVV10's values differed by a median 0.013 eV (1%). But three of those searches ended with another path or site, and had values up to fourfold, or 1.5 eV, apart. RPBE has no dispersion term, so can put a state that dispersion binds, as it does a large adsorbed molecule, far too high. The methods' agreement is therefore also counted without it."}, {"for": ["bare α-quartz SiO₂(0001), closed by siloxane bridges"], "about": "Plane-wave PAW DFT on slabs in VASP 6.6.1, with no zero-point terms. A learned potential proposed the structures, r²SCAN+rVV10 converged them, and any other method is a single point on those. This sort of step missed our check against measurements. Against 2 measured activation energies of water's and methanol's sticking on Si(001), with zero-point terms added, r²SCAN+rVV10 was off by 0.45 eV on average (123% of their mean size), and too low in each. On the same structures the error was 0.27 eV (74%) in HSE06-D3(BJ), 0.33 eV (92%) in rev-vdW-DF2, 0.15 eV (40%) in RPBE. An apparent activation energy of sticking is only a rough measure of the saddle's energy from the gas. No precursor was checked. These checks, and any counts of repeated searches, are from calculations in our DFT code, another code. On our DFT code's structures for 81 cases, VASP's barriers and energies differed from that code's by a mean 0.016 eV in r²SCAN+rVV10 (1.4% of their mean size), by 0.009 eV or less in HSE06-D3(BJ) and RPBE (under 1%), and by 0.031 eV in rev-vdW-DF2 (3%). In the 38 quickest of 64 cases that were repeated whole, r²SCAN+rVV10's values differed by a median 0.013 eV (1%). But three of those searches ended with another path or site, and had values up to fourfold, or 1.5 eV, apart. RPBE has no dispersion term, so can put a state that dispersion binds, as it does a large adsorbed molecule, far too high. The methods' agreement is therefore also counted without it. A value “on a cluster” is a hybrid's on the slab, corrected to the named method on a cluster that is cut from it, and so isn't independent of that hybrid's."}], "members": [{"member": "bare Si(100), with buckled dimers (p(2×2))", "r²SCAN+rVV10": -2.78, "HSE06-D3(BJ)": -2.65, "rev-vdW-DF2": -2.5, "RPBE": -1.83}, {"member": "bare amorphous InGaZnO₄", "note": "Its own record lists a doubt. It lies at whichever site of one amorphous patch its own search chose, so a difference from another member can be that of their sites.", "r²SCAN+rVV10": -2.01, "HSE06-D3(BJ)": -1.92, "rev-vdW-DF2": -1.69, "RPBE": -0.92}, {"member": "bare anatase TiO₂(101)", "note": "Its own record lists a doubt.", "r²SCAN+rVV10": -0.72, "HSE06-D3(BJ)": -0.64, "rev-vdW-DF2": -0.59, "RPBE": 0.18}, {"member": "bare monoclinic HfO₂(-111)", "note": "Its own record lists a doubt.", "r²SCAN+rVV10": -1.95, "HSE06-D3(BJ)": -1.81, "rev-vdW-DF2": -1.72, "RPBE": -0.7}, {"member": "bare monoclinic ZrO₂(-111)", "note": "Its own record lists a doubt.", "r²SCAN+rVV10": -1.76, "HSE06-D3(BJ)": -1.69, "rev-vdW-DF2": -1.58, "RPBE": -0.57}, {"member": "bare α-quartz SiO₂(0001), closed by siloxane bridges", "note": "Its own record lists a doubt.", "r²SCAN+rVV10": -0.61, "HSE06-D3(BJ)": -0.56, "rev-vdW-DF2": -0.65, "RPBE": -0.3}, {"member": "bare β-Si₃N₄(0001)", "r²SCAN+rVV10": -3.65, "HSE06-D3(BJ)": -3.68, "rev-vdW-DF2": -3.39, "RPBE": -2.69}], "agreement": {"margin": 0.03, "all methods but RPBE": {"on_each_member's_sign": {"agree": 7, "disagree": 0}, "on_each_pair's_order": {"agree": 19, "disagree": 1, "too_close_to_tell": 1}}, "all methods": {"on_each_member's_sign": {"agree": 6, "disagree": 1}, "on_each_pair's_order": {"agree": 19, "disagree": 1, "too_close_to_tell": 1}}, "HSE06-D3(BJ) against r²SCAN+rVV10": {"on_each_member's_sign": {"agree": 7, "disagree": 0}, "on_each_pair's_order": {"agree": 21, "disagree": 0}, "mean_difference": 0.0757, "mean_absolute_difference_as_percent_of_the_mean_size": 4.4, "mean_absolute_difference_in_changes_between_members_as_percent_of_their_mean_size": 5.1}, "rev-vdW-DF2 against r²SCAN+rVV10": {"on_each_member's_sign": {"agree": 7, "disagree": 0}, "on_each_pair's_order": {"agree": 19, "disagree": 1, "too_close_to_tell": 1}, "mean_difference": 0.194, "mean_absolute_difference_as_percent_of_the_mean_size": 10.7, "mean_absolute_difference_in_changes_between_members_as_percent_of_their_mean_size": 10.8}, "RPBE against r²SCAN+rVV10": {"on_each_member's_sign": {"agree": 6, "disagree": 1}, "on_each_pair's_order": {"agree": 20, "disagree": 1}, "mean_difference": 0.95, "mean_absolute_difference_as_percent_of_the_mean_size": 49.3, "mean_absolute_difference_in_changes_between_members_as_percent_of_their_mean_size": 26.2}}}]}